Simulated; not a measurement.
{"formula": "In2TiF6", "space_group": "P-3m1", "property": "relaxed structure and formation energy", "method": {"name": "r²SCAN+U (U = 1.4 eV on Ti)", "program": "dft", "known_error": "On oxides and halides with a U in our tests, it missed measured formation enthalpies by 0.03 eV per atom and volumes by 1% on average. Its competing phases and elements may have used one too. Put on one zero, their energies agreed within 0.13 meV per atom in nine of ten, but about one magnetic run in fifty ended in another state."}, "notes": ["A learned potential took the relaxation's first steps, and DFT finished it. No distortion of lower symmetry was looked for, except any that an order of spins or orbitals brings, so the crystal may be unstable against one.", "The hull is built from a list of measured and predicted phases of these elements, in the same method. Most of those were relaxed by a learned potential and then loosely by DFT, which in a few left the potential's cell as it was.", "The energies of the metals with a U, and of O₂, F₂ and Cl₂, each have a shift that is fitted to measured formation enthalpies.", "In our tests on fluorides of Cr and Co, the method favoured the metal's higher valence by about 0.2 eV per metal atom, which bears on the energy above the hull.", "The formation energy is relative to tetragonal In, Ti's fitted energy and F₂'s fitted energy.", "In our tests on five chlorides and bromides, the gap in r²SCAN with a U was up to 1.5 eV too narrow. We have tested no fluoride, whose gap may be several eV too narrow."], "caution": "Some of these results are doubtful; see the notes after them.", "structure": {"cell": {"a": 5.934, "c": 4.759}, "sites": [["In", "2d", "1/3", "2/3", 0.3719], ["Ti", "1a", 0, 0, 0], ["F", "6i", 0.151, 0.849, 0.7764]], "relaxed_in": "r²SCAN+U (U = 1.4 eV on Ti)", "before_relaxation": {"source": "a calculated one, made by putting other elements into a structure from the Materials Project or the Crystallography Open Database and relaxing it with the learned potential PET-OMat", "space_group": "P-3m1", "cell": {"a": 6.031, "c": 4.858}, "sites": [["In", "2d", "1/3", "2/3", 0.3309], ["Ti", "1a", 0, 0, 0], ["F", "6i", 0.1506, 0.8494, 0.7802]]}}, "values": {"formation_energy_eV_per_atom": -2.851, "energy_above_hull_meV_per_atom": 41, "band_gap_eV": 2.84, "gap_is_direct": false, "least_direct_gap_eV": 2.86, "density_g_per_cm3": 4.48, "volume_Å3_per_atom": 16.12, "magnetic_order": "none", "dimensions_of_bonding": 3, "is_polar": false, "nearest_neighbours_Å": {"Ti–F": 1.88, "In–F": 2.69}, "neighbours": {"In": "9 F (3 at 2.69 and 6 at 3.05 Å) [3 more F at 3.40 Å]", "Ti": "6 F at 1.88 Å [TiF₆ octahedron]", "F": "1 Ti at 1.88 Å and 3 In (1 at 2.69 and 2 at 3.05 Å)"}, "shortest_distances_of_other_pairs_Å": {"In–In": 3.64, "In–Ti": 3.86}, "lowest_mixture_of_other_formulas": [{"formula": "InF2", "space_group": "C2/c", "share_of_atoms": 0.5, "formation_energy_eV_per_atom": -2.512, "structure_is_from": "Alexandria"}, {"formula": "TiF3", "space_group": "C2/c", "share_of_atoms": 0.444, "formation_energy_eV_per_atom": -3.682, "structure_is_from": "the Materials Project"}, {"formula": "In", "share_of_atoms": 0.056}], "energy_above_that_mixture_meV_per_atom": 41}, "notes_on_the_results": {"notes": ["In a separate calculation of its elastic constants at 0 K, a strain lowered the structure's energy, so it came out mechanically unstable. These values are for it undistorted.", "Another structure of this formula, one from Alexandria in space group C2/m, lies 24 meV per atom below the crystal. That structure has a formation energy of −2.875 eV per atom and 18.1 Å³ per atom, and is listed with 9 atoms in its primitive cell. On its own mesh of k-points, that structure's gap is 1.8 eV in r²SCAN+U.", "The relaxed crystal is itself among the listed phases, one built by analogy with a form of Tl₂TiF₆.", "No moments survive from a start with parallel spins.", "Occupations of the d shells' natural orbitals, out of 1 for each spin, with U = 1.4 eV on Ti: Ti, 0.26 × 2, 0.15 × 3 in both spins.", "The band gap is indirect, from L to Γ. The least direct gap lies at Γ."]}, "run_times": {"relaxation_and_ground_state": ["The learned potential PET-MAD, first guess at the structure, which DFT may not use (9 atoms): 10 s on 4 vCPUs (Intel Xeon).", "r²SCAN+U single point (9 atoms, 80 k-points, spin-polarised): 13 s on 4 vCPUs (AMD EPYC).", "r²SCAN+U relaxation (9 atoms, 80 k-points, 7 steps): 12 s on 4 vCPUs (AMD EPYC).", "r²SCAN+U relaxation (9 atoms, 384 k-points, 2 steps): 7 s on 16 vCPUs (AMD EPYC).", "r²SCAN+U single point with band energies, 2 runs (9 atoms, 384 k-points): 9 s (bands at 25 k-points) and 11 s (bands at 68 k-points) on 4 vCPUs (AMD EPYC).", "Together these used 5.5 vCPU-minutes."]}}